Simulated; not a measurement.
{"material": "amorphous SiO₂/largely crystalline HfO₂ with an oxide layer of 50% Ba and 50% Mg, at 10.9×10¹⁴ cations/cm²", "family": "thinner and thicker dipole layers between amorphous silica and largely crystalline hafnia", "design": {"dopant": "Ba", "codopant": "Mg", "share": 50, "cations": 12}, "added_cations_1e14_per_cm2": {"Ba": 5.44, "Mg": 5.44}, "method": "Learned potentials made this structure. NEP89 quenched the two films, and PET-MAD relaxed them, and then, with every mass set to 25 u, melted the middle of the stack at 5000 K, held it at 3200 K for 4.5 ps, cooled it to 1400 K in 9 ps and then to 100 K, and relaxed it. r²SCAN at 500 eV (PAW, Γ point, dipole correction) then relaxed it for up to 12 steps, towards 0.12 eV/Å. Atoms tagged 0 stayed where the potentials put them, and those tagged 2 moved as one body. The undoped stacks' and crystalline oxides' values were calculated beforehand in the DFT code, with the same PAW files. A threshold shift is the vacuum step of a blank, which is the same stack with a layer of HfO₂, less this stack's. The blank's layer has as many cations as this one. What HSE06 adds to the blank is taken from a blank with eight. No cell was tested for whether bonds still join the silica to the hafnia.", "check_against_measurements": "At this dose the method failed its check. With La, Al and Y, mean shifts from the blank were 0.37 V off, where predicting no shift gives 0.29, though the three came out in the measured order. From the stack with no layer, which wasn't the check's zero, they were 0.20 V off. The measured values were interpolated or scaled from other doses, and the other elements and quantities are unchecked at this one. No measured shift was compared for Ba. Measured with Mg alone, in other stacks: −0.2 V (Ritzenthaler et al., ICICDT 2015) and −0.5 V (Sato et al., VLSI Symposium 2008), both at unknown doses.", "limits": "There is no silicon channel, gate metal or fixed charge, and the layer was put at the interface by hand. The potentials have no explicit long-range electrostatics. PET-MAD's energies favour large dipoles more than r²SCAN's do, so it probably exaggerates differences between layers. The slab's free faces can set its gap. The melt's height is fixed by an assumed volume for each oxide, which the added thickness mostly repeats.", "note": "This is one small glass. Its step scatters from glass to glass by 0.6 to 1.2 V, depending on the layer, so only the mean of many is a prediction. A state's shares are as the DFT code divides it among the atoms, and another division would give other shares.", "zero_of_the_shifts": "The blank only adds HfO₂ to HfO₂, which should shift nothing, yet its vacuum step lies 0.41 ± 0.05 V from that of the stack with no layer, for an unknown cause. So the zero of these shifts is unsure by about that much, and those from the blank were mostly more negative than the measured ones.", "threshold_shift_of_all_cells_V": {"mean": -1.386, "standard_error": 0.094, "cells": 127, "mean_from_the_stack_with_no_layer": -0.976}, "r2SCAN": {"vacuum_step_hafnia_less_silica_eV": 0.478, "slab_gap_eV": 3.535, "highest_filled_state_shares": {"O": 0.95, "Si": 0.0, "Hf": 0.04, "Mg": 0.0, "Ba": 0.0}, "lowest_empty_state_shares": {"O": 0.66, "Si": 0.23, "Hf": 0.0, "Mg": 0.04, "Ba": 0.06}, "threshold_shift_V": -1.937, "largest_force_left_eV_per_angstrom": 0.41, "dopants": {"Ba": {"effective_coordination_number": 5.53, "oxygen_bond_angstrom": 2.703, "share_of_its_oxygens_on_Si": 0.78, "share_of_its_oxygens_on_Hf": 0.26}, "Mg": {"effective_coordination_number": 4.34, "oxygen_bond_angstrom": 2.042, "share_of_its_oxygens_on_Si": 0.5, "share_of_its_oxygens_on_Hf": 0.54}}, "Si_O_Si_bridges": 39, "oxygens_on_one_Si": 18, "O_O_bonds": 0}, "structure_from_the_learned_potentials": {"cell_angstrom": [10.5, 10.5, 30.0], "elements": "O O O O O O O O O Si O O Si Si O Si Si Si O O O O O O O Si O O O O O Si O O O O O O O O O O Si Si Si O Si O O O Si O O O Si Si O O Si Si Si O Si O Si Si O O Si O Si Si O Hf O O O O O O O Hf Hf O O O Hf Hf O Hf O O O Hf Hf O Hf O O O Hf O O O O O O Hf O O O O Hf O O Hf O Hf Hf O O O O Hf O Hf O O O O O Hf O Hf Hf O Hf Hf O Hf O Hf O O Mg O Mg O O O O Ba Ba O O Ba O Mg O Ba Mg O O Ba Mg O Mg Ba", "tags": "100100010010101110101101110110001101111000110010000000101110111110110000222121121221112121122211111112121211212221111122122112111222221221222122111111111111111111111111", "positions_angstrom": [[1.717, 2.735, 10.164], [7.977, 2.748, 6.876], [0.426, 9.484, 7.458], [1.254, 1.849, 15.348], [2.584, 2.646, 5.748], [4.185, 0.449, 6.209], [9.515, 9.741, 5.271], [1.902, 6.214, 9.914], [2.039, 4.202, 7.775], [7.746, 1.691, 8.071], [9.968, 9.895, 12.258], [6.371, 1.012, 7.614], [2.841, 1.907, 9.314], [0.568, 9.525, 5.832], [9.408, 3.542, 18.81], [5.089, 4.438, 9.426], [9.292, 5.711, 11.578], [9.56, 9.828, 8.246], [3.499, 0.708, 10.192], [1.297, 8.131, 5.334], [8.416, 6.027, 10.2], [9.916, 1.91, 11.255], [8.597, 4.931, 5.634], [5.126, 4.76, 11.03], [7.329, 2.111, 9.549], [3.137, 5.084, 17.083], [0.085, 3.268, 6.246], [4.324, 2.907, 9.193], [5.852, 7.175, 12.027], [8.351, 9.051, 7.49], [9.152, 0.88, 8.076], [5.559, 10.349, 6.867], [1.378, 3.906, 19.244], [9.768, 7.272, 11.804], [2.138, 6.81, 7.51], [9.737, 1.566, 13.801], [3.858, 9.854, 12.684], [5.684, 10.128, 10.833], [10.449, 4.58, 11.168], [9.245, 4.48, 8.218], [2.243, 1.184, 7.901], [7.773, 6.522, 7.585], [4.866, 5.959, 12.23], [7.153, 0.547, 17.35], [9.147, 3.828, 6.71], [1.614, 5.299, 5.452], [0.575, 3.062, 11.333], [8.038, 7.598, 5.249], [1.598, 0.23, 5.499], [6.657, 4.666, 8.845], [1.607, 3.85, 6.256], [4.051, 5.562, 8.768], [10.165, 6.702, 6.614], [6.602, 9.758, 5.728], [9.263, 0.885, 12.382], [1.216, 6.734, 6.175], [4.897, 5.203, 13.643], [3.729, 3.99, 16.033], [4.104, 9.896, 11.136], [2.69, 1.112, 6.331], [2.571, 7.402, 10.848], [3.261, 6.498, 12.04], [10.298, 8.696, 11.22], [3.692, 8.458, 10.33], [0.4, 2.651, 14.278], [8.066, 5.465, 8.766], [1.257, 2.975, 12.82], [9.659, 9.173, 9.761], [8.619, 6.443, 6.213], [5.19, 9.317, 8.099], [2.451, 5.576, 8.523], [8.099, 9.102, 5.878], [5.576, 3.921, 22.934], [4.107, 7.422, 24.321], [2.811, 2.175, 24.696], [3.843, 4.774, 18.527], [5.253, 9.171, 24.747], [6.965, 5.629, 21.005], [9.792, 0.391, 19.065], [8.106, 3.923, 22.744], [6.709, 3.916, 18.985], [6.693, 5.671, 23.225], [1.442, 2.174, 23.221], [1.692, 2.187, 21.157], [9.5, 9.072, 20.795], [8.372, 1.5, 16.88], [1.444, 9.173, 23.219], [0.043, 5.497, 18.555], [0.005, 2.171, 24.748], [3.11, 0.537, 20.598], [9.436, 5.652, 20.335], [2.812, 9.176, 24.694], [2.81, 5.678, 24.695], [4.107, 0.421, 24.324], [8.151, 3.844, 20.534], [4.077, 2.403, 20.314], [2.932, 4.077, 20.567], [10.329, 4.089, 14.687], [1.76, 5.709, 21.194], [4.275, 5.707, 20.762], [5.532, 9.15, 19.645], [2.857, 7.423, 22.737], [4.208, 9.14, 21.084], [5.252, 5.671, 24.747], [9.452, 2.153, 20.995], [8.061, 5.674, 24.7], [6.955, 2.119, 21.019], [5.669, 5.736, 19.215], [0.326, 3.924, 22.935], [9.485, 7.717, 18.553], [0.328, 7.424, 22.934], [0.005, 9.173, 24.747], [9.358, 7.423, 24.327], [9.071, 5.524, 17.146], [4.267, 7.651, 18.947], [7.901, 7.291, 17.132], [8.315, 7.33, 15.239], [0.518, 9.184, 19.201], [4.106, 3.921, 24.325], [8.107, 0.423, 22.742], [1.709, 9.204, 20.91], [8.063, 2.175, 24.702], [8.108, 7.422, 22.742], [0.345, 2.159, 19.582], [1.534, 7.207, 19.115], [6.694, 2.173, 23.227], [6.909, 7.506, 19.201], [7.073, 0.263, 19.033], [7.219, 4.152, 15.399], [2.856, 0.424, 22.738], [5.579, 0.423, 22.935], [9.359, 0.422, 24.325], [0.328, 0.423, 22.931], [1.442, 5.675, 23.221], [2.954, 7.349, 20.649], [5.253, 2.172, 24.751], [6.695, 9.173, 23.224], [8.39, 0.359, 20.644], [5.581, 7.422, 22.934], [9.357, 3.922, 24.328], [8.062, 9.176, 24.7], [8.408, 7.389, 20.597], [2.854, 3.923, 22.74], [0.004, 5.673, 24.749], [8.013, 3.546, 17.189], [1.384, 8.434, 11.222], [5.663, 1.13, 9.624], [7.304, 9.505, 16.759], [1.509, 5.265, 17.063], [5.812, 1.433, 17.167], [7.7, 0.733, 12.532], [10.023, 10.249, 15.899], [6.298, 9.188, 13.557], [1.77, 0.7, 19.09], [4.441, 0.201, 19.069], [6.878, 3.209, 13.145], [3.57, 6.5, 16.345], [8.756, 5.353, 14.912], [8.468, 5.203, 12.819], [2.146, 5.356, 14.271], [2.71, 7.768, 17.569], [1.404, 9.205, 17.334], [6.968, 9.23, 21.126], [6.398, 8.019, 9.613], [5.484, 5.106, 15.64], [6.238, 6.13, 17.213], [5.742, 1.992, 19.326], [3.273, 1.415, 16.88]]}, "structure_after_r2SCAN": {"cell_angstrom": [10.5, 10.5, 30.0], "elements": "O O O O O O O O O Si O O Si Si O Si Si Si O O O O O O O Si O O O O O Si O O O O O O O O O O Si Si Si O Si O O O Si O O O Si Si O O Si Si Si O Si O Si Si O O Si O Si Si O Hf O O O O O O O Hf Hf O O O Hf Hf O Hf O O O Hf Hf O Hf O O O Hf O O O O O O Hf O O O O Hf O O Hf O Hf Hf O O O O Hf O Hf O O O O O Hf O Hf Hf O Hf Hf O Hf O Hf O O Mg O Mg O O O O Ba Ba O O Ba O Mg O Ba Mg O O Ba Mg O Mg Ba", "tags": "100100010010101110101101110110001101111000110010000000101110111110110000222121121221112121122211111112121211212221111122122112111222221221222122111111111111111111111111", "positions_angstrom": [[1.739, 2.803, 10.092], [7.977, 2.748, 6.876], [0.426, 9.484, 7.458], [1.08, 1.964, 15.193], [2.584, 2.646, 5.748], [4.185, 0.449, 6.209], [9.515, 9.741, 5.271], [1.881, 6.212, 9.898], [2.039, 4.202, 7.775], [7.746, 1.691, 8.071], [9.995, 9.935, 12.232], [6.371, 1.012, 7.614], [2.859, 1.936, 9.29], [0.568, 9.525, 5.832], [9.463, 3.893, 18.441], [5.094, 4.434, 9.401], [9.22, 5.691, 11.532], [9.56, 9.828, 8.246], [3.501, 0.748, 10.182], [1.297, 8.131, 5.334], [8.418, 6.111, 10.148], [9.967, 1.868, 11.052], [8.597, 4.931, 5.634], [5.125, 4.739, 10.986], [7.336, 2.116, 9.542], [3.185, 5.256, 16.791], [0.085, 3.268, 6.246], [4.328, 2.91, 9.145], [5.859, 7.167, 12.004], [8.351, 9.051, 7.49], [9.152, 0.88, 8.076], [5.559, 10.349, 6.867], [1.446, 4.239, 18.79], [9.719, 7.255, 11.824], [2.138, 6.81, 7.51], [9.589, 1.75, 13.578], [3.704, 9.886, 12.653], [5.626, 10.109, 10.862], [10.386, 4.592, 11.059], [9.245, 4.48, 8.218], [2.243, 1.184, 7.901], [7.773, 6.522, 7.585], [4.904, 5.922, 12.168], [7.158, 0.714, 16.741], [9.147, 3.828, 6.71], [1.614, 5.299, 5.452], [0.543, 3.088, 11.205], [8.038, 7.598, 5.249], [1.598, 0.23, 5.499], [6.657, 4.666, 8.845], [1.607, 3.85, 6.256], [4.051, 5.562, 8.768], [10.165, 6.702, 6.614], [6.602, 9.758, 5.728], [9.235, 0.927, 12.196], [1.216, 6.734, 6.175], [4.872, 5.136, 13.547], [3.545, 4.008, 15.847], [4.042, 9.909, 11.128], [2.69, 1.112, 6.331], [2.566, 7.407, 10.818], [3.31, 6.498, 11.953], [10.275, 8.677, 11.238], [3.635, 8.498, 10.277], [0.272, 2.788, 14.11], [8.066, 5.465, 8.766], [1.201, 3.026, 12.698], [9.668, 9.168, 9.76], [8.619, 6.443, 6.213], [5.19, 9.317, 8.099], [2.451, 5.576, 8.523], [8.099, 9.102, 5.878], [5.628, 4.288, 22.513], [4.159, 7.788, 23.9], [2.863, 2.541, 24.275], [3.932, 5.062, 18.223], [5.305, 9.538, 24.326], [7.023, 5.983, 20.59], [9.813, 0.732, 18.595], [8.158, 4.289, 22.323], [6.744, 4.199, 18.635], [6.745, 6.038, 22.804], [1.494, 2.541, 22.8], [1.715, 2.535, 20.715], [9.554, 9.469, 20.387], [8.264, 1.829, 16.359], [1.496, 9.54, 22.798], [0.116, 5.865, 18.249], [0.056, 2.538, 24.327], [3.152, 0.912, 20.208], [9.481, 6.0, 19.986], [2.864, 9.543, 24.273], [2.862, 6.044, 24.274], [4.158, 0.788, 23.903], [8.23, 4.198, 20.156], [4.138, 2.765, 20.103], [2.976, 4.438, 20.177], [10.264, 4.244, 14.515], [1.796, 6.052, 20.756], [4.323, 6.091, 20.398], [5.561, 9.538, 19.178], [2.908, 7.79, 22.316], [4.259, 9.536, 20.617], [5.303, 6.037, 24.326], [9.509, 2.483, 20.555], [8.113, 6.041, 24.279], [7.033, 2.444, 20.635], [5.738, 6.091, 18.882], [0.378, 4.29, 22.514], [9.565, 8.033, 18.22], [0.379, 7.79, 22.513], [0.057, 9.54, 24.326], [9.409, 7.789, 23.906], [9.21, 5.868, 16.794], [4.307, 8.002, 18.516], [7.991, 7.549, 16.796], [8.187, 7.493, 14.846], [0.6, 9.54, 18.819], [4.157, 4.287, 23.904], [8.159, 0.79, 22.321], [1.763, 9.57, 20.522], [8.115, 2.542, 24.28], [8.16, 7.788, 22.321], [0.4, 2.487, 19.14], [1.567, 7.58, 18.781], [6.746, 2.54, 22.806], [6.964, 7.887, 18.826], [7.02, 0.732, 18.448], [7.179, 4.423, 15.327], [2.908, 0.79, 22.317], [5.63, 0.79, 22.514], [9.411, 0.788, 23.904], [0.38, 0.79, 22.51], [1.494, 6.041, 22.8], [3.017, 7.718, 20.249], [5.305, 2.539, 24.33], [6.746, 9.539, 22.803], [8.416, 0.73, 20.179], [5.632, 7.789, 22.512], [9.408, 4.289, 23.907], [8.114, 9.542, 24.278], [8.474, 7.776, 20.198], [2.906, 4.29, 22.319], [0.056, 6.04, 24.328], [8.116, 3.825, 16.937], [1.355, 8.38, 11.256], [5.688, 1.131, 9.693], [7.635, 9.657, 16.431], [1.632, 5.809, 16.768], [5.797, 0.966, 15.877], [7.688, 0.678, 12.305], [10.069, 10.37, 15.541], [6.324, 9.229, 13.611], [1.814, 0.989, 18.679], [4.528, 0.693, 18.668], [6.712, 2.873, 13.597], [3.785, 6.569, 15.966], [8.669, 5.526, 14.63], [8.328, 5.109, 12.676], [2.106, 5.406, 14.044], [2.696, 7.87, 17.132], [1.508, 9.444, 16.916], [7.001, 9.654, 20.649], [6.378, 8.015, 9.654], [5.504, 5.454, 15.43], [6.323, 6.459, 16.927], [5.767, 2.393, 19.142], [3.264, 1.333, 16.378]]}, "run_times": ["melt and quench of 2 cells with the learned potential PET-MAD, 64 runs (168 atoms): 2,081 to 5,093 s each on 4 vCPUs (AMD EPYC, Intel Xeon).", "r²SCAN relaxation, 127 runs (168 atoms): 87 to 958 s each on 16 vCPUs (AMD EPYC, Intel Xeon).", "HSE06 single point, 4 runs (168 atoms): 447 to 773 s each on 16 vCPUs (AMD EPYC, Intel Xeon)."]}